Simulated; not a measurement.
{"formula": "Ba2Sr5Bi3O2", "space_group": "I4/mmm", "property": "electric field gradients and quadrupole couplings", "method": {"name": "r²SCAN+rVV10", "program": "dft", "known_error": "In our tests on 74 crystals, none a known magnet or with a U, 83 quadrupole couplings lay typically 10% from the measured ones, but small ones can be far off, and in four salts with nearly degenerate d orbitals Fe's Mössbauer splittings were mostly 1.6 to 3 times too large."}, "notes": ["The gradients are for atoms at rest. Vzz is the tensor's principal value of largest size. A coupling is the size of eQVzz/h, for the isotope's tabulated quadrupole moment Q (Stone, IAEA, INDC(NDS)-0833, 2021, and for Bi arXiv:2503.19488). A site's number counts its element's sites in the structure's order. The gradients are calculated with harder PAW data than usual, which can change the gradients at elements other than Bi by about a tenth.", "Spin–orbit coupling is left out, which can move the gradients at and beside Bi. In our tests it moved some heavy elements' by next to nothing, and Bi's in Bi₂Se₃ by over half.", "The gradients are those of the magnetic state, whose order, uneven filling of the orbitals or slight distortion can give a site a gradient or an asymmetry that the structure's symmetry forbids. Where it makes a site's atoms differ, the largest is given. An NQR line leaves out the hyperfine field of that order, which would split it."], "caution": "Some of these results are doubtful; see the notes after them.", "structure": {"cell": {"a": 5.07, "c": 29.124}, "sites": [["Ba", "4e", 0, 0, 0.2035], ["Sr", "2a", 0, 0, 0], ["Sr", "8g", 0, 0.5, 0.0933], ["Bi", "2b", 0, 0, 0.5], ["Bi", "4e", 0, 0, 0.3273], ["O", "4e", 0, 0, 0.0846]], "relaxed_in": "r²SCAN+rVV10", "starting_structure": "a calculated one from the Alexandria database"}, "values": {"sites": {"Ba": {"Vzz_1e21_V_per_m2": 5.97, "asymmetry": 0.0, "isotope": "137Ba", "quadrupole_coupling_size_MHz": 34.0, "highest_NQR_line_MHz": 17.0}, "Sr1": {"Vzz_1e21_V_per_m2": -14.1, "asymmetry": 0.0, "isotope": "87Sr", "quadrupole_coupling_size_MHz": 104, "highest_NQR_line_MHz": 17.3}, "Sr2": {"Vzz_1e21_V_per_m2": -9.44, "asymmetry": 0.16, "isotope": "87Sr", "quadrupole_coupling_size_MHz": 69.6, "highest_NQR_line_MHz": 11.6}, "Bi1": {"Vzz_1e21_V_per_m2": 3.62, "asymmetry": 0.0, "Vzz_axis": "along c", "isotope": "209Bi", "quadrupole_coupling_size_MHz": 37.0, "highest_NQR_line_MHz": 6.16}, "Bi2": {"Vzz_1e21_V_per_m2": 3.54, "asymmetry": 0.0, "Vzz_axis": "along c (towards a neighbouring Ba)", "isotope": "209Bi", "quadrupole_coupling_size_MHz": 36.1, "highest_NQR_line_MHz": 6.02}, "O": {"Vzz_1e21_V_per_m2": 0.64, "asymmetry": 0.0, "isotope": "17O", "quadrupole_coupling_size_MHz": 0.397, "highest_NQR_line_MHz": 0.119}}}, "ground_state": {"method": "r²SCAN+rVV10", "program": "dft", "energy_above_hull_meV_per_atom": 32, "magnetic_order": "ferromagnetic", "kind_of_order_is_decided_in_this_method": false}, "notes_on_the_results": {"notes": ["At Bi1, a coarser mesh of k-points changes the gradient by 8%.", "By Löwdin's projections, Bi1's p orbital along the axis of Vzz holds 1.29 electrons, and the two across it 1.30 each on average; Bi2's p orbital along the axis of Vzz holds 1.30 electrons, and the two across it 1.30 each on average. These counts move charge from anions to cations, so they compare only between sites with like neighbours, and to about 0.03 electron. In our tests an imbalance of under 0.2 electron followed the gradient poorly.", "At Ba, Sr1, Sr2 and O, a coarser mesh of k-points may change the gradient by up to a quarter, or by 0.04 × 10²¹ V/m² where it is small.", "The remaining notes are on the crystal's structure and ground state.", "The magnetic order is undecided, since no order with opposed spins was tried. DFT often gives a metal weak moments that the real one lacks, so this one's may not be real."]}, "run_times": {"this_property": ["r²SCAN+rVV10 single point with electric field gradients, 2 runs (12 atoms, spin-polarised, 800 eV cutoff): 97 s (256 k-points) and 2.5 min (675 k-points) on 16 vCPUs (AMD EPYC).", "r²SCAN+rVV10 single point (12 atoms, 256 k-points, spin-polarised): 48 s on 16 vCPUs (AMD EPYC).", "Together these used 78 vCPU-minutes."]}}